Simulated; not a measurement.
{"formula": "Sr2PbF6", "space_group": "Immm", "property": "lattice thermal conductivity", "of": {"temperature_K": 600}, "method": {"name": "the phonons' Boltzmann equation with three-phonon, four-phonon and isotope scattering, and wave-like tunnelling between branches, on forces from r²SCAN", "program": "The DFT code, phono3py 4.13 and FourPhonon 1.3, with our own scripts for the force constants", "known_error": "In our tests near 300 K, some in PBEsol, crystals that were too anharmonic for this method or had imaginary modes came out at 0.3 to 4 times the measured value."}, "notes": ["The crystal is taken as perfectly ordered, and any mixing of its elements on one kind of site, as in a solid solution, would usually lower the conductivity, and greatly if their masses differ widely.", "Wavevectors q are in the reciprocal axes of the conventional cell.", "The vibrations are calculated without spin–orbit coupling, which can shift them with such heavy atoms.", "The remaining notes are on the crystal's structure and ground state.", "Without spin–orbit coupling, the gap in r²SCAN of a halide of Tl or Pb is typically about 10% too narrow.", "With spin–orbit coupling a gap in r²SCAN is usually too narrow, so it needn't be nearer the real one than the gap without."], "caution": "Some of these results are doubtful; see the notes after them.", "structure": {"cell": {"a": 4.126, "b": 5.838, "c": 12.368}, "sites": [["Sr", "4i", 0, 0, 0.3326], ["Pb", "2a", 0, 0, 0], ["F", "4h", 0, 0.2438, 0.5], ["F", "8l", 0, 0.2532, 0.1688]], "relaxed_in": "r²SCAN", "starting_structure": "a calculated one from the Alexandria database"}, "values": {"conductivity_W_per_m_K": null}, "ground_state": {"method": "r²SCAN", "program": "dft", "energy_above_hull_meV_per_atom": 0, "magnetic_order": "none"}, "notes_on_the_results": {"notes": ["The conductivity isn't settled, since in displacements as large as thermal motion's at 600 K the cubic forces are 33.5% of the harmonic ones, and we trust force constants of the lattice at rest only up to 30%. The fitted force constants give no imaginary phonon.", "Its phonons' widths are on average 11.6% of their frequencies, where we trust this perturbation theory only up to 8%. The solution itself came to 1.49 W/(m K), as a mean over directions. That and the figures below may be far off, and count as no values. In our tests, crystals that were too anharmonic mostly came out at 0.4 to 0.9 times their measured conductivities, but CuI at 4 times. The force constants were fitted to the forces in 132 randomly displaced supercells, with Born charges found by perturbation theory with r²SCAN.", "By direction, the solution came to 1.72 W/(m K) along a, 1.37 along b and 1.37 along c.", "The heat capacity is 2.45 MJ/(m³ K). In displacements as large as classical thermal motion's, the cubic forces are 33% of the harmonic ones. The strongest bonds set that figure, which says little of a loosely held atom. Over all the modes, most of which carry little heat, the phonons' widths are on average 11.6% of their frequencies. Four-phonon collisions make 19% of the scattering of those that carry the heat.", "Half of the heat is carried by phonons below 39 cm⁻¹, and nine tenths below 178, in a spectrum that reaches 370. Half is carried by free paths of over 13 nm, in modes that hold 0.59% of the heat capacity. Half is carried by phonons that are faster than 2.2 km/s, and half by those that live longer than 4.6 ps. These medians follow whichever modes still carry the heat, so more scattering can raise them.", "By frequency, in steps of 25 cm⁻¹ from zero, the shares of the heat are 25, 36, 13, 5, 6, 3, 2, 3 and 3%, with 5% above 225. By branch, counted from the lowest at each wavevector, the first 6 carry 23, 30, 21, 3, 3 and 4%, and the other 21 together 16%.", "These are the 8 modes with the largest shares of the heat on this mesh of 1,170 wavevectors, each with its number of equivalent wavevectors, its frequency, speed and lifetime, and their joint share: branch 2 at q = (0, 0, 1/5), ×2, 14 cm⁻¹, 2.5 km/s, 67 ps, 2.9%; branch 3 at q = (0, 1/9, 0), ×2, 29 cm⁻¹, 4.5 km/s, 16 ps, 2.8%; branch 2 at q = (1/13, 0, 0), ×2, 16 cm⁻¹, 2.5 km/s, 52 ps, 2.8%; branch 2 at q = (1/13, 1/9, 1/5), ×8, 25 cm⁻¹, 2.3 km/s, 18 ps, 2.5%; branch 3 at q = (0, 0, 1/5), ×2, 24 cm⁻¹, 4.4 km/s, 17 ps, 2.4%; branch 3 at q = (1/13, 0, 0), ×2, 28 cm⁻¹, 4.3 km/s, 14 ps, 2.4%; branch 3 at q = (1/13, 0, 1/5), ×4, 38 cm⁻¹, 4.4 km/s, 7.8 ps, 2.1%; branch 2 at q = (0, 1/9, 1/5), ×4, 20 cm⁻¹, 2.3 km/s, 26 ps, 2.1%. The modes nearest Γ also stand for the longer waves that the mesh misses, so their shares, and those of the lowest frequencies, depend on the mesh. The four-phonon rates are sampled at random, so the lifetime and share of a mode that is scattered mostly that way can be far off.", "It would be 18% higher without four-phonon scattering, the same with one isotope of each element, and the same by relaxation times. Tunnelling between modes gives 30% of it, or 0.44 W/(m K), which is left out of the shares of the heat above. Our own correction for the longest sound waves, which phono3py's mesh samples poorly, gives 10% of the conductivity. In grains of 100 nm, whose walls scatter every phonon, it is 1.27 W/(m K), or 85% as much. That includes 0.44 W/(m K) of tunnelling, which was calculated again with the walls' scattering added to the modes' widths. Of the heat in those grains, tunnelling aside, half is carried below 48 cm⁻¹ and nine tenths below 196, and the lowest three branches carry 68%. With tunnelling, the conductivity within such a grain is 1.49 W/(m K) along a, 1.19 along b and 1.14 along c. Tunnelling isn't calculated again for the mean values without four-phonon scattering and with one isotope of each element, but is held at 0.44 W/(m K).", "By the fitted force constants, the lowest optical mode at Γ is 70 cm⁻¹, moving the atoms mostly along a, with 58% of its kinetic energy on Pb, 30% on Sr and 12% on F; and the lowest mode of the waves that double the cell, at the zone-boundary point q = (0, 0, 1), is 46 cm⁻¹, moving the atoms mostly along a, with 93% of its kinetic energy on Pb. A mode can be low because its atoms are heavy, so these shares needn't show which atom is held most loosely.", "At 600 K its phonons are strongly damped. Heat then also shifts their frequencies, which is left out, and can change the value by a third or more.", "A separate calculation of its harmonic spectrum, by frozen waves, found no imaginary mode at its own wavevectors."]}, "run_times": {"this_property": ["Drawing of randomly displaced supercells: 2 s on 4 vCPUs (AMD EPYC).", "r²SCAN single point, 134 runs: from 9 s (27 atoms, 2×2×2 k-mesh) to 50 s (45 atoms, 2×2×2 k-mesh) on 4 vCPUs (Intel Xeon), summing to 56 min.", "r²SCAN single point, 2 runs (45 atoms, 9 k-points): 18 to 19 s each on 16 vCPUs (Intel Xeon).", "r²SCAN DFPT permittivity and Born charges with their ground state (9 atoms, 64 k-points, further k-points of its own for the field's response): 26 s on 4 vCPUs (Intel Xeon).", "phono3py and FourPhonon, phonon Boltzmann transport with three-phonon scattering and randomly sampled four-phonon processes, after a fit of force constants to given forces (9 atoms, 1,170 three-phonon q-points): 4.2 min on 16 vCPUs (AMD EPYC).", "Together these used 5.0 vCPU-hours."]}}